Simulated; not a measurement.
{"formula": "Mn2Ni9Sn", "space_group": "P4/mmm", "property": "magnetocrystalline anisotropy and orbital moments", "method": {"name": "r²SCAN with spin–orbit coupling, in the projected form, by second variation, summed by tetrahedra", "program": "dft", "known_error": "On 20 ferromagnetic metals in our tests, given their measured structures and orders, it had the measured easy direction for 16 and the anisotropy constant within a factor of two for 10, but another order can reverse its sign. r²SCAN has no unique form for spins that can tilt. On 60 random magnets with small cells, in the DFT code but with smearing, older PAW data and coarser k-meshes, the spin–orbit part in its multicollinear form, which we trust less, differed from the projected form's by a median of 21%, and had the other sign for 6. In the projected form, second variation came within 10% of self-consistent runs for 56 of the 58 of those that had both."}, "notes": ["The anisotropy field is 2K/M, the magnetic hardness is √(K/μ₀M²), and the bound on the energy product is for a coercivity as large as that field.", "The anisotropy is for 0 K, and includes the dipolar energy. We haven't tested the orbital moments against measurements.", "An element's sites are numbered as they come in the structure.", "The remaining notes are on the crystal's structure and ground state.", "r²SCAN can give a metal moments that are too large, or that the real one lacks, and can choose the wrong order."], "values": {"anisotropy_constant_MJ_per_m3": 0.081, "anisotropy_energy_meV_per_magnetic_atom": 0.0071, "easy_axis": "c", "direction_is_clear_of_the_k_point_error": true, "anisotropy_field_T": 0.2, "magnetic_hardness_parameter": 0.32, "bound_on_the_energy_product_kJ_per_m3": 129, "spin_magnetisation_T": 1.0, "orbital_moments_μB": {"spins along c": {"Mn": 0.014, "Ni1": 0.01, "Ni2": 0.04, "Ni3": 0.039, "Ni4": 0.031}, "spins along a": {"Mn": 0.014, "Ni1": 0.022, "Ni2": 0.038, "Ni3": 0.04, "Ni4": 0.027}}}, "structure": {"cell": {"a": 3.609, "c": 10.738}, "sites": [["Mn", "2g", 0, 0, 0.3387], ["Ni", "1c", 0.5, 0.5, 0], ["Ni", "2e", 0, 0.5, 0.5], ["Ni", "2h", 0.5, 0.5, 0.3367], ["Ni", "4i", 0, 0.5, 0.1767], ["Sn", "1a", 0, 0, 0]], "relaxed_in": "r²SCAN", "starting_structure": "a calculated one from the Alexandria database"}, "ground_state": {"method": "r²SCAN", "program": "dft", "energy_above_hull_meV_per_atom": 15, "magnetic_order": "ferromagnetic"}, "notes_on_the_results": {"notes": ["Spin–orbit coupling is added to the collinear state by second variation. In r²SCAN the spin moments within atomic spheres are Mn 3.56, Ni1 0.31, Ni2 0.78, Ni3 0.76, Ni4 0.54 μB. The magnetic atoms are taken to be those of Mn, Ni2, Ni3 and Ni4.", "The easy axis is c. Spins at right angles to it, along a, cost 0.0071 meV per magnetic atom more, so K = 0.081 MJ/m³, to within about 0.018 from the k-points and how they are summed.", "In meV per magnetic atom, the energy along a less that along c is made of +0.0149 from spin–orbit coupling in second variation with smearing, +0.0030 from removing the smearing and −0.0108 from the dipolar fields between the atoms (without a sample's shape). Half the change in each element's spin–orbit energy is Mn +0.0032, Ni +0.0137, Sn −0.0023. That splits what two elements cause together equally between them, and would add up to the first part if second order were exact.", "Orbital moments are means over a site's atoms, projected on orthogonalised (Löwdin) atomic orbitals, in second variation, and positive where parallel to the atom's spin.", "The dipolar part is summed over the spin density of the run without spin–orbit coupling. It leaves out each atom's field on itself, taking an atom to be all the points that lie nearest to it.", "In its projected form, r²SCAN sees the spin density only along the direction that is being tested, so a tilt of the spins away from that direction has no exchange field.", "The finest k-mesh has 2,304 points. The directions' energies are summed on it by tetrahedra, which have no smearing but converge more slowly with the k-mesh. The density, the spin and orbital moments and the elements' shares have a Gaussian smearing of 0.1 eV. The PAW data and the cutoff, of 528 eV, are the defaults of the DFT code."]}, "run_times": {"this_property": ["r²SCAN single point (12 atoms, 288 k-points, spin-polarised): 39 s on 4 vCPUs (Intel Xeon).", "NumPy and SciPy, dipolar sum over the spin density: 8 s on 4 vCPUs (Intel Xeon).", "r²SCAN single point with force-theorem magnetic anisotropy, continued from the converged state (12 atoms, 288 k-points, 2,304-point k-mesh for the non-self-consistent bands, spin-polarised): 7.0 min on 4 vCPUs (Intel Xeon).", "Together these used 31 vCPU-minutes."]}}